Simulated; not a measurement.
{"formula": "Sr2CrO4", "space_group": "P2_1/c", "property": "relaxed structure and formation energy", "method": {"name": "r²SCAN+U (U = 1 eV on Cr)", "program": "dft", "known_error": "On oxides and halides with a U in our tests, it missed measured formation enthalpies by 0.03 eV per atom and volumes by 1% on average. Its competing phases and elements may have used any of our builds. Put on one zero, their energies agreed within 0.13 meV per atom in nine of ten, but about one magnetic run in fifty ended in another state."}, "notes": ["The hull is built from a list of measured and predicted phases of these elements, in the same method. Most of those were relaxed by a learned potential and then loosely by DFT, which in a few left the potential's cell as it was.", "The energies of the metals with a U, and of O₂, F₂ and Cl₂, each have a shift that is fitted to measured formation enthalpies.", "A label such as Sr1 counts that element's sites, in the structure's order.", "The formation energy is relative to fcc Sr (ferromagnetic in r²SCAN, unlike the real metal; the moments lower that metal by about 8 meV per Sr atom), Cr's fitted energy and O₂'s fitted energy.", "In our tests on oxides, the gap in r²SCAN with a U missed measured ones by 0.5 eV on average, and was about as often too wide as too narrow.", "r²SCAN+U can choose the wrong magnetic order, or give one to a crystal that really has none."], "caution": "Some of these results are doubtful; see the notes after them.", "values": {"formation_energy_eV_per_atom": -2.796, "energy_above_hull_meV_per_atom": 5, "band_gap_eV": 2.11, "gap_is_direct": false, "least_direct_gap_eV": 2.18, "density_g_per_cm3": 4.62, "volume_Å3_per_atom": 14.94, "magnetic_order": "antiferromagnetic", "kind_of_order_is_decided_in_this_method": true, "net_moment_μB_per_formula_unit": 0.0, "dimensions_of_bonding": 3, "is_polar": false, "nearest_neighbours_Å": {"Cr–O": 1.73, "Sr–O": 2.41}, "neighbours": {"Sr1": "8 O at 2.52 to 2.81 Å", "Sr2": "7 O at 2.41 to 3.02 Å [1 more O at 3.32 Å]", "Cr": "4 O at 1.73 to 1.80 Å [CrO₄ tetrahedron, angles 99 to 113°]", "O1 and O2": "1 Cr at 1.79 to 1.80 Å and 4 Sr at 2.52 to 2.81 Å", "O3": "1 Cr at 1.73 Å and 3 Sr (1 at 2.41, 1 at 2.59 and 1 at 2.73 Å)", "O4": "1 Cr at 1.76 Å and 4 Sr (2 at 2.54, 1 at 2.68 and 1 at 3.02 Å)"}, "shortest_distances_of_other_pairs_Å": {"Sr–Cr": 3.17, "Sr–Sr": 3.69}, "lowest_mixture_of_other_formulas": [{"formula": "Sr9Cr5O18", "space_group": "Cmc2_1", "share_of_atoms": 0.653, "formation_energy_eV_per_atom": -2.804, "structure_is_from": "the Materials Project"}, {"formula": "Sr3Cr2O8", "space_group": "C2", "share_of_atoms": 0.265, "formation_energy_eV_per_atom": -2.668, "structure_is_from": "the Materials Project"}, {"formula": "SrO", "space_group": "Fm-3m", "share_of_atoms": 0.082, "formation_energy_eV_per_atom": -3.05, "structure_is_from": "the Materials Project"}], "energy_above_that_mixture_meV_per_atom": -8}, "measured": ["Measured on Sr2CrO4 (I4/mmm): band gap 0.3 eV (film, in-plane optical conductivity).", "Measured on Sr2CrO4 (Pna21): volume 14.80 Å³/atom (diffraction)."], "structure": {"cell": {"a": 5.847, "b": 7.237, "c": 11.017, "beta": 116.19}, "sites": [["Sr", "4e", 0.0166, 0.0035, 0.3004], ["Sr", "4e", 0.2937, 0.6498, 0.5669], ["Cr", "4e", 0.3524, 0.2144, 0.5837], ["O", "4e", 0.1445, 0.167, 0.1373], ["O", "4e", 0.2666, 0.1688, 0.9257], ["O", "4e", 0.2706, 0.5175, 0.0609], ["O", "4e", 0.3221, 0.7499, 0.3076]], "relaxed_in": "r²SCAN+U (U = 1 eV on Cr)", "before_relaxation": {"source": "a guess, made by putting other elements into a known structure and scaling its cell", "space_group": "P2_1/c", "cell": {"a": 5.827, "b": 7.384, "c": 11.153, "beta": 118.52}, "sites": [["Sr", "4e", 0.0334, 0.0035, 0.3046], ["Sr", "4e", 0.3248, 0.6514, 0.5807], ["Cr", "4e", 0.3384, 0.2223, 0.5824], ["O", "4e", 0.1288, 0.1886, 0.1349], ["O", "4e", 0.2236, 0.1695, 0.9273], ["O", "4e", 0.3185, 0.5067, 0.1025], ["O", "4e", 0.3362, 0.733, 0.3409]]}}, "notes_on_the_results": {"notes": ["DFT reaches this structure both by itself and after a learned potential has taken the relaxation's first steps. No distortion of lower symmetry was looked for, except any that an order of spins or orbitals brings, so the crystal may be unstable against one.", "The lowest orders that were compared lie within 1 meV per magnetic atom of each other, so in this method the crystal would order only below about 10 K, if at all, unless other pairs of spins couple more strongly.", "The crystal's relaxation moved far from the starting structure.", "Through its 8 O, Sr1 shares faces with 4 Sr, edges with 3 Sr and 2 Cr, and corners with 4 Sr and 4 Cr. Through its 7 O, Sr2 shares faces with 2 Sr, edges with 4 Sr and 2 Cr, and corners with 6 Sr and 3 Cr. Through its 4 O, Cr shares edges with 4 Sr, and corners with 7 Sr.", "The crystal lies 5 meV per atom above another structure of this formula, a measured one (COD 1539958) in space group Pna2_1. That structure has a formation energy of −2.801 eV per atom and 14.7 Å³ per atom, and is listed with 56 atoms in its primitive cell. On its own mesh of k-points, that structure's gap is 2.0 eV in r²SCAN+U (a full calculation may find another magnetic order, and a gap that differs by about 1 eV).", "Occupations of the d shells' natural orbitals, out of 1 for each spin, with U = 1 eV on Cr: Cr, majority 0.97 × 2, 0.38, 0.36, 0.35 and minority 0.31, 0.30 × 2, 0.20 × 2.", "The electrons with a U may settle in several states, and this is the lowest that a search found in this cell.", "The band gap is indirect, from the zone-boundary point k = (0, 0.5, 0) to Γ. The least direct gap lies at Γ. Here k is in the reciprocal axes of the conventional cell."]}, "run_times": {"relaxation_and_ground_state": ["The learned potential PET-OMat, first guess at the structure, which DFT may not use (28 atoms): 9 s on 4 vCPUs (Intel Xeon).", "r²SCAN+U single point, 21 runs (spin-polarised): from 7 s (28 atoms, 24 k-points, light settings) to 64 s (28 atoms, 90 k-points) on 16 vCPUs, summing to 6.7 min.", "r²SCAN+U single point, 3 runs (28 atoms, light settings): from 32 s (24 k-points) to 36 s (18 k-points, spin-polarised) on 4 vCPUs, summing to 1.7 min.", "r²SCAN+U search for the lowest filling of the orbitals, 3 runs (28 atoms, spin-polarised, light settings): from 55 s (6 k-points) to 98 s (8 k-points) on 4 vCPUs, summing to 3.5 min.", "r²SCAN+U relaxation, 2 runs (28 atoms, spin-polarised, 5 steps): 20 s (24 k-points) and 22 s (18 k-points) on 16 vCPUs (AMD EPYC).", "r²SCAN+U single point with band energies, 3 runs (28 atoms, 90 k-points, spin-polarised): from 49 s (bands at 11 k-points) to 97 s (bands at 81 k-points) on 16 vCPUs (AMD EPYC), summing to 3.3 min.", "Together these used 3.2 vCPU-hours."]}}